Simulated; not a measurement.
{"formula": "NaEuTl2", "space_group": "Fm-3m", "property": "optical response and colour of a metal", "method": {"name": "r²SCAN", "program": "dft", "known_error": "In our tests on 21 metals, its reflectance near 633 nm missed the measured one by 4 percentage points in the median, but by 19 to 28 in copper, TiN and AuAl₂, and in an earlier test by 38 in VN."}, "notes": ["The spectrum is that of independent particles, without local fields or spin–orbit coupling. The free electrons' damping isn't calculated, but taken as 0.1 eV. The transitions between bands are smeared by 0.1 eV, and their lifetimes, which would smooth peaks and dips, are left out.", "A reflectance is a flat surface's at normal incidence, and the colour is that of its mirror reflection in daylight. They and ε are means over polarisations. The film is free-standing and has that mean ε, and the sunlight is AM1.5G. The sphere is far smaller than the wavelength, and a value for a range is a mean over photon energy. The dip is the lowest clear local minimum from 390 to 750 nm, and its place is only rough.", "The lowest plasmon is taken as the first energy at which ε₁ rises through zero with an ε₂ under 2, or under 5 if that zero is sharp. The strongest peak of energy loss can lie far higher. Over 8 eV ε₁ often grazes zero, so the plasmon can be many eV wide, and another zero could have counted. Its energy hasn't been tested against measurement.", "The remaining notes are on the crystal's structure and ground state.", "r²SCAN puts Eu's filled 4f levels too high, which narrows the gap of a compound of divalent Eu or closes it, and its volume can be 5% too small.", "r²SCAN can choose the wrong magnetic order in a metal."], "caution": "Some of these results are doubtful; see the notes after them.", "values": {"unscreened_plasma_energy_of_free_electrons_eV": 4.23, "polarisation_of_plasmon_and_onset": "in the direction in which the crystal conducts best", "lowest_plasmon_eV": 10.46, "interband_onset_eV": null, "reflectance_percent": {"450 nm": 59, "550 nm": 71, "633 nm": 75, "650 nm": 76}, "permittivity_at_633_nm": {"ε1": -14, "ε2": 11}, "dip_in_reflectance": {"wavelength_nm": 410, "reflectance_percent": 52}, "interband_ε2": {"0.5 eV": 98, "0.75 eV": 49, "1 eV": 42, "1.25 eV": 38, "1.5 eV": 23, "2 eV": 10, "3 eV": 6.6, "5 eV": 2.7}, "plasmonic_quality_−ε1/ε2_at_633_nm": 1.3, "colour_CIELAB": {"L*": 87, "a*": 0, "b*": 10, "C*": 10}, "sunlight_absorbed_by_an_opaque_piece_percent": 28, "daylight_through_a_10_nm_film_percent": 39, "width_of_hyperbolic_range_eV": null, "absorption_of_a_small_sphere_in_water_um2_per_um3": {"400 to 700 nm": 28, "700 to 1350 nm": 3.5}, "mean_interband_ε2_from_800_to_2500_nm": 46}, "structure": {"cell": {"a": 7.687}, "sites": [["Na", "4a", 0, 0, 0], ["Eu", "4b", 0.5, 0.5, 0.5], ["Tl", "8c", 0.25, 0.25, 0.25]], "relaxed_in": "r²SCAN", "starting_structure": "a calculated one from the Materials Project"}, "ground_state": {"method": "r²SCAN", "program": "dft", "energy_above_hull_meV_per_atom": 0, "magnetic_order": "antiferromagnetic"}, "notes_on_the_results": {"notes": ["The free electrons' plasma energy is 4.23 eV (4.6 along c, 4.1 along b and 4.1 along a). The plasmon is given for light polarised in the direction in which the crystal conducts best. With the transitions between bands, the lowest plasmon lies at 10.46 eV, where that polarisation's ε₁ rises through zero and ε₂, with the free electrons' part, is 0.49.", "Up to 8 eV, the mean ε₂ of the transitions between bands has a local peak of 2.6 at 6.3 eV. For light polarised in the direction in which the crystal conducts best, the ε₂ of the transitions between bands is already over 1 at 0.3 eV, the lowest energy that is looked at, so no onset is given. A clear window, in which it stays under 1 just above the plasmon, is looked for only where the plasmon lies under 5 eV.", "The absorption of a small sphere of it in water has no strong, clear peak between 0.5 and 5 eV, but rises to 158 μm² per μm³ by 5 eV. The sphere's plasmon needs ε₁ near −3.5 and a small ε₂.", "These are the figures of the magnetic order that is given, and can change much with that order. The plasma energy and colour can be far off if the moments are false. Its magnetic order, with its orbitals, has less symmetry than the structure, and so adds to any difference between polarisations. Domains, or warmth, would average that part out. r²SCAN misplaces the f levels of Eu, so the transitions from or to them are unreliable.", "The order of its spins splits polarisations that the structure makes alike, so its contrast between polarisations and any hyperbolic range may owe something to that order, and aren't given as values.", "The remaining notes are on the crystal's structure and ground state.", "In its magnetic order, a distortion strains the crystal by up to 0.6%, which is averaged out in the structure that is given."]}, "run_times": {"this_property": ["r²SCAN single point with independent-particle optics (8 atoms, 392 k-points, 196-point k-mesh for the optics, 139 bands, k·p interpolation between the k-points, spin-polarised): 2.0 min on 4 vCPUs (Intel Xeon)."]}}